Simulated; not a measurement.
{"formula": "InAlP2", "space_group": "P-4m2", "property": "a dopant's or impurity's charge states, levels and formation energy", "of": {"defect": "Li on Al's site"}, "series": ["Guests on Al's site in InAlP2 (P-4m2)", "Li on Al's site in different crystals"], "results": {"r²SCAN": {"method": {"name": "r²SCAN supercell at one k-point, searched from several starting structures in PBEsol, corrected for its size, and set against HSE06's band edges, with the energies of the states that are stable or nearly so from a larger supercell of 96 atoms", "program": "VASP 6.6.1 for the supercells and the alignment of the band edges, and our DFT code for the host's permittivities, gap in HSE06 and competing phases, with our own scripts for the search, the relaxations and the size correction", "known_error": "As it's run here, against 16 measured levels of s and p elements on a site (12 in Si or Ge), this method was 0.09 eV off on average, or 7% of the gap (34% at worst), where guessing mid-gap is 31% off. That passed our mark. It gave no value for 2 more. The tests of the method as it's run here weren't blind: the calculation, and our rules for which values count, were refined after results on those cases had been seen, though nothing was fitted to them. Localised holes have come out as much as 0.8 eV too deep, which for Zn in Ga₂O₃ was 108% of the measured depth. Formation energies were checked only for 8 interstitial 3d metals in Si, and were 0.43 eV (16%) from measured ones on average, and mostly too low.", "formation_energies": "They are VASP's, all lowered by 0.02 eV, which is our DFT code's difference from it on single points at a charge of −2, each with its own elements. That is because VASP's PAW files here are lighter."}, "values": {"host_band_gap_in_HSE06_eV": 2.27, "stable_charges": null, "transition_levels": [{"charges": "0/-1", "above_valence_band_eV": null, "below_conduction_band_eV": null}, {"charges": "-1/-2", "rests_on": "the carrier's orbital in the distorted cell without it, which avoids self-interaction", "above_valence_band_eV": 0.66, "below_conduction_band_eV": 1.61, "kind": "hole localised at the defect"}], "formation_energy_with_fermi_level_at_valence_band_top_eV": {"0": null, "-1": 2.9, "-2": 3.55}, "formation_energy_with_fermi_level_in_mid_gap_eV": 1.29, "growth_for_these_energies": {"favours_the_defect": "most", "chemical_potentials_from_elements_at_0_K_eV": {"Li": -1.19, "Al": -1.38}, "in_equilibrium_with": ["the phases into which the crystal would decompose, in its place", "solid LiP₂ (structure by analogy)", "solid AlP from the Materials Project", "solid Li₃AlP₂ from our own calculations"]}, "unpaired_electrons": {"-1": 1, "-2": 0}}, "bader_charges": {"method": "Bader's partition of r²SCAN's density in our DFT code, on VASP's structures and spins, in units of e. They are usually much smaller than formal charges.", "by_the_cell's_charge": {"+2": {"guest": 0.88, "atom_that_it_replaces": 2.2, "nearest_neighbours": [{"element": "In", "count": 2, "mean_charge": 0.91, "in_the_perfect_crystal": 0.97}, {"element": "Al", "count": 1, "mean_charge": 2.17, "in_the_perfect_crystal": 2.2}, {"element": "P", "count": 7, "mean_charge": -1.11, "in_the_perfect_crystal": -1.59}]}, "−2": {"guest": 0.86, "atom_that_it_replaces": 2.2, "nearest_neighbours": [{"element": "P", "count": 4, "mean_charge": -1.44, "in_the_perfect_crystal": -1.59}]}}}, "second_code": {"method": "Our DFT code repeated the stable states in r²SCAN as single points on VASP's structures and spins, with its own PAW files and its own energies of the elements. It then searched each for a lower electronic state, with the spin free and the atoms held. The structures, the band edges, any change in a larger supercell and any hydrogen-like estimate are taken from the first calculation, so those aren't checked. For a localised carrier only the closed shell at its structure was repeated, since its energy is taken from that.", "levels_above_valence_band": {"(−1/−2)": {"VASP_eV": 0.66, "dft_eV": 0.64, "difference_as_percent_of_the_gap": -0.6}}, "formation_energy_from_the_elements_in_mid_gap": {"VASP_eV": 1.49, "dft_eV": 1.47, "difference_as_percent": -1.4}, "search_by_charge": {"+2": "It found no state more than 0.05 eV lower.", "−2": "It found no state more than 0.05 eV lower."}}}, "HSE06": {"method": {"name": "HSE06 supercell at one k-point, with the atoms relaxed from where r²SCAN left them after a search in PBEsol, and corrected for its size, with r²SCAN's changes of energy in a larger supercell of 96 atoms", "program": "Our DFT code, after the semilocal runs in VASP 6.6.1, with our own scripts for the search, the relaxations and the size correction", "known_error": "As it's run here, against 18 measured levels of s and p elements on a site (13 in Si or Ge), this method was 0.08 eV off on average, or 9% of the gap (36% at worst), and mostly too high, where guessing mid-gap is 32% off. That passed our mark. The tests of the method as it's run here weren't blind: the calculation, and our rules for which values count, were refined after results on those cases had been seen, though nothing was fitted to them. It usually binds a localised hole less deeply than the study in r²SCAN does."}, "values": {"host_band_gap_eV": 2.27, "stable_charges": null, "transition_levels": [{"charges": "+2/-1", "above_valence_band_eV": null, "below_conduction_band_eV": null}, {"charges": "-1/-2", "above_valence_band_eV": 0.49, "below_conduction_band_eV": 1.78}], "capture_of_a_carrier": {"charge_before": -1, "captures": "electron", "zero_phonon_line_eV": 1.78, "relaxation_energy_eV": 0.29, "mean_phonon_energy_meV": 34, "huang_rhys_factor": 8.6, "classical_barrier_to_nonradiative_capture_eV": 1.88, "emission_peak_if_radiative_eV": 1.48, "emission_width_at_300_K_eV": 0.31}}}, "DD-RSH-CAM": {"method": {"name": "DD-RSH-CAM supercell at one k-point, with the atoms relaxed from where r²SCAN left them after a search in PBEsol, and corrected for its size, with r²SCAN's changes of energy in a larger supercell of 96 atoms", "program": "Our DFT code, after the semilocal runs in VASP 6.6.1, with our own scripts for the search, the relaxations and the size correction", "known_error": "As it's run here, against 16 measured levels of s and p elements on a site (13 in Si or Ge), this method was 0.10 eV off on average, or 10% of the gap (42% at worst), and mostly too high, where guessing mid-gap is 31% off. That passed our mark. It gave no value for 2 more. The tests of the method as it's run here weren't blind: the calculation, and our rules for which values count, were refined after results on those cases had been seen, though nothing was fitted to them. Localised holes have come out over 1 eV too deep, which for Li in MgO is over 150% of the measured depth."}, "values": {"host_band_gap_eV": 2.38, "stable_charges": null, "transition_levels": [{"charges": "+2/-1", "above_valence_band_eV": null, "below_conduction_band_eV": null}, {"charges": "-1/-2", "above_valence_band_eV": 0.58, "below_conduction_band_eV": 1.79}], "capture_of_a_carrier": {"charge_before": -1, "captures": "electron", "zero_phonon_line_eV": 1.79, "relaxation_energy_eV": 0.3, "mean_phonon_energy_meV": 34, "huang_rhys_factor": 8.6, "classical_barrier_to_nonradiative_capture_eV": 1.89, "emission_peak_if_radiative_eV": 1.5, "emission_width_at_300_K_eV": 0.31}}}}, "agreement": "This defect has no settled list of stable charges in r²SCAN, HSE06 or DD-RSH-CAM, so the functionals aren't compared on those, or on whether it has donor or acceptor levels. The one level that can be compared is (−1/−2): r²SCAN, HSE06 and DD-RSH-CAM put it 29%, 22% and 24% of the way up their gaps, and differ by 7% of the gap. Levels that aren't settled in r²SCAN, HSE06 and DD-RSH-CAM are left out of this comparison, and may differ more. These results aren't independent: the hybrids start from r²SCAN's structures and spins, or from each other's, and try no other charge, and r²SCAN takes HSE06's band edges.", "formation_energy_from_the_elements_in_mid_gap": {"about": "The guest comes from its element at 0 K, and any atom that it replaces returns to its own, so no compound limits their chemical potentials. The Fermi level is in the middle of HSE06's gap, and each method has its own lowest charge there. The elements have r²SCAN's structures and magnetic orders in each method, but for weak moments and moves worth under 0.05 eV, and any change that r²SCAN found in a larger supercell is added in each. Unless it's noted otherwise, the r²SCAN and rev-vdW-DF2 values are VASP's, shifted by our DFT code's difference from it on single points in r²SCAN. The HSE06 value comes from the same code and supercells as its levels, with no dispersion forces. The rev-vdW-DF2 value comes from single points in VASP on r²SCAN's structures and spins, at each charge within 0.5 eV of the lowest in r²SCAN. HSE06's and rev-vdW-DF2's formation energies haven't been checked against measurements.", "r²SCAN": {"program": "VASP, shifted towards our DFT code", "charge": -2, "energy_eV": 1.47}, "HSE06": {"no_value": "It isn't settled in this method."}, "rev-vdW-DF2": {"program": "VASP, shifted towards our DFT code", "charge": -2, "energy_eV": 1.25}, "agreement": {"on_the_sign": "they agree", "spread_eV": 0.22, "spread_as_percent_of_the_mean_size": 16}}, "explaining_quantities": {"about": "These are for the first supercell, and the charges that came out stable, except those whose energy is only an estimate. Each functional relaxes from the last one's structure, and stops once it's predicted to gain under 8 meV more (16 in r²SCAN, after its first step), so distances may be a few hundredths of an Å off its own minimum, or still the last one's. One k-point can split bonds that should be equal, by as much as 6% for a soft centre in a narrow gap, and so a splitting of that size doesn't show a real distortion. A guest's move off its site may be false too. Orbitals are Kohn–Sham ones at the supercell's one k-point, which misses the band edges, and count from that functional's own valence-band top with no correction for the cell's charge, so they aren't transition levels. The nearest atoms needn't all be bonded.", "host_band_edges_on_r²SCAN's_structure_with_the_mean_potentials_aligned": {"r²SCAN": {"valence_band_top_eV": 0.0, "conduction_band_bottom_eV": 1.92}, "HSE06": {"valence_band_top_eV": -0.27, "conduction_band_bottom_eV": 2.0}}, "host_static_permittivity_in_r²SCAN_principal_values": [10.9, 10.9, 11.0], "r²SCAN": {"moments_and_shares": "within VASP's atomic spheres", "nearest_atoms_of_the_replaced_atom_Å": {"P": [2.39, 2.39, 2.39, 2.39]}, "by_charge": {"+2": {"is_settled": false, "nearest_atoms_Å": {"P": [2.58, 2.72, 2.72, 2.75, 2.77, 2.81, 2.82], "Al": [2.65], "In": [2.65, 2.68]}, "guest_off_its_site_Å": 2.66, "largest_move_of_a_host_atom_Å": 2.48, "the_cell's_moment_μB": 0, "highest_filled_orbital": {"eV": -0.19, "percent_on_the_guest": 0}, "lowest_empty_orbital": {"eV": 1.41, "percent_on_the_guest": 0}}, "-1": {"is_settled": false, "nearest_atoms_Å": {"P": [2.4, 2.41, 2.42, 2.71]}, "guest_off_its_site_Å": 0.07, "largest_move_of_a_host_atom_Å": 0.25, "percent_of_the_trapped_carrier_on_the_guest": 3}, "-2": {"is_settled": false, "nearest_atoms_Å": {"P": [2.41, 2.42, 2.43, 2.43]}, "guest_off_its_site_Å": 0.01, "largest_move_of_a_host_atom_Å": 0.07, "the_cell's_moment_μB": 0, "highest_filled_orbital": {"eV": -0.01, "percent_on_the_guest": 2}, "lowest_empty_orbital": {"eV": 2.27, "percent_on_the_guest": 0}}}}, "HSE06": {"moments_and_shares": "Hirshfeld's and Voronoi's, in our DFT code", "nearest_atoms_of_the_replaced_atom_Å": {"P": [2.39, 2.39, 2.39, 2.39]}, "by_charge": {"+2": {"is_settled": false, "nearest_atoms_Å": {"P": [2.58, 2.71, 2.72, 2.75, 2.76, 2.8, 2.81], "Al": [2.65], "In": [2.66, 2.68]}, "guest_off_its_site_Å": 2.66, "largest_move_of_a_host_atom_Å": 2.47, "the_cell's_moment_μB": 0, "highest_filled_orbital": {"eV": -0.21, "percent_on_the_guest": 1}, "lowest_empty_orbital": {"eV": 1.85, "percent_on_the_guest": 1}}, "-1": {"is_settled": false, "nearest_atoms_Å": {"P": [2.4, 2.41, 2.42, 2.64]}, "guest_off_its_site_Å": 0.03, "largest_move_of_a_host_atom_Å": 0.23, "the_cell's_moment_μB": 1, "moment_on_the_guest_μB": 0.03, "highest_filled_orbital": {"eV": -0.19, "percent_on_the_guest": 5}, "lowest_empty_orbital": {"eV": 0.52, "percent_on_the_guest": 6}}, "-2": {"is_settled": false, "nearest_atoms_Å": {"P": [2.42, 2.42, 2.43, 2.43]}, "guest_off_its_site_Å": 0.01, "largest_move_of_a_host_atom_Å": 0.08, "the_cell's_moment_μB": 0, "highest_filled_orbital": {"eV": -0.07, "percent_on_the_guest": 4}, "lowest_empty_orbital": {"eV": 2.65, "percent_on_the_guest": 1}}}}, "DD-RSH-CAM": {"moments_and_shares": "Hirshfeld's and Voronoi's, in our DFT code", "nearest_atoms_of_the_replaced_atom_Å": {"P": [2.39, 2.39, 2.39, 2.39]}, "by_charge": {"+2": {"is_settled": false, "nearest_atoms_Å": {"P": [2.59, 2.71, 2.71, 2.74, 2.75, 2.8, 2.8], "Al": [2.65], "In": [2.66, 2.69]}, "guest_off_its_site_Å": 2.65, "largest_move_of_a_host_atom_Å": 2.46, "the_cell's_moment_μB": 0, "highest_filled_orbital": {"eV": -0.21, "percent_on_the_guest": 1}, "lowest_empty_orbital": {"eV": 1.97, "percent_on_the_guest": 1}}, "-1": {"is_settled": false, "nearest_atoms_Å": {"P": [2.39, 2.4, 2.4, 2.63]}, "guest_off_its_site_Å": 0.03, "largest_move_of_a_host_atom_Å": 0.22, "the_cell's_moment_μB": 1, "moment_on_the_guest_μB": 0.03, "highest_filled_orbital": {"eV": -0.2, "percent_on_the_guest": 5}, "lowest_empty_orbital": {"eV": 0.7, "percent_on_the_guest": 6}}, "-2": {"is_settled": false, "nearest_atoms_Å": {"P": [2.41, 2.41, 2.42, 2.43]}, "guest_off_its_site_Å": 0.01, "largest_move_of_a_host_atom_Å": 0.08, "the_cell's_moment_μB": 0, "highest_filled_orbital": {"eV": -0.07, "percent_on_the_guest": 4}, "lowest_empty_orbital": {"eV": 2.77, "percent_on_the_guest": 1}}}}}, "structure": {"host": {"relaxed_in": "r²SCAN", "relaxed_by": "our DFT code", "cell": {"a": 4.016, "c": 5.694}, "sites": [["In", "1a", 0, 0, 0], ["Al", "1c", 0.5, 0.5, 0.5], ["P", "2g", 0, 0.5, 0.2724]], "starting_structure": "a calculated one, made by putting other elements into a structure from the Materials Project or the Crystallography Open Database and relaxing it with the learned potential PET-OMat"}, "defect_in_r²SCAN": {"supercell_vectors_Å": [[-4.016, -8.033, -5.694], [4.016, -8.033, 5.694], [-8.033, 4.016, 5.694]], "the_16_nearest_atoms_from_the_guest_by_charge_Å": {"+2, not settled": [["P", -2.0, 0.03, -1.63], ["Al", 2.07, 0.02, -1.65], ["In", -0.02, -2.24, 1.42], ["In", -0.01, 2.29, 1.4], ["P", -1.98, -1.84, -0.29], ["P", -0.1, 0.03, 2.72], ["P", 1.9, -1.96, -0.29], ["P", -1.99, 1.91, -0.3], ["P", 1.92, 2.03, -0.31], ["P", -0.07, 0.05, -2.82], ["Al", 1.89, 0.03, 4.04], ["In", 3.95, -1.96, 1.22], ["Al", -2.1, 0.03, 4.07], ["In", 3.92, 2.03, 1.27], ["In", -4.1, -1.91, 1.22], ["Al", 1.88, -4.0, -1.56]], "-1, not settled": [["P", 0.0, -2.0, 1.34], ["P", -2.07, 0.09, -1.24], ["P", 2.07, 0.1, -1.25], ["P", 0.0, 2.29, 1.45], ["In", 2.02, -1.88, -2.77], ["In", -2.02, -1.88, -2.78], ["Al", 0.02, -3.95, 0.07], ["In", 1.98, -1.98, 2.83], ["In", -1.97, -1.99, 2.85], ["In", -2.03, 2.03, -2.81], ["In", 2.04, 2.04, -2.81], ["Al", 4.04, 0.07, -0.01], ["Al", -4.05, 0.06, -0.02], ["In", -2.07, 2.06, 2.88], ["In", 2.05, 2.09, 2.89], ["Al", -0.01, 4.13, -0.02]], "-2, not settled": [["P", 0.01, -2.04, 1.28], ["P", 0.0, 2.06, 1.27], ["P", -2.06, 0.01, -1.29], ["P", 2.06, 0.01, -1.29], ["In", -1.96, -2.02, 2.81], ["In", -1.96, 2.05, 2.8], ["In", 1.97, -2.03, 2.8], ["In", -2.04, -1.95, -2.82], ["In", 1.96, 2.05, 2.8], ["In", 2.04, -1.95, -2.82], ["In", -2.03, 1.97, -2.82], ["In", 2.03, 1.97, -2.82], ["Al", 0.01, -4.0, 0.04], ["Al", -0.02, 4.02, 0.03], ["Al", -4.03, 0.01, -0.06], ["Al", 4.03, 0.02, -0.05]]}}}, "notes": {"on all the methods": ["Charges from +2 to −2 were calculated, in a supercell of 48 atoms whose images lie 10.6 Å apart. There, at one mean-value k-point, away from Γ, VASP relaxed 49 defect structures with PBEsol, and then, with r²SCAN, the best at each charge that the defect held. A relaxation stops, often at its first step in the second functional, once it is predicted to gain under 4 meV more in the first or 8 meV in the second (16 after its first step), and that gain is counted. One that runs out of steps may have up to 50 meV left. The size correction (after Kumagai and Oba) uses a static permittivity of 10.9 to 11.0 by axis. Of the structures in PBEsol, 20 began from random distortions, at charges of +2, −1 and −2, and three of these came to no usable end. Where PBEsol left other forms near the best there, the lowest few were relaxed in r²SCAN too. Last, six in PBEsol began from the best structure of a nearby charge. That stage found no clearly lower state that is counted.", "At a charge of +2 it has moved so far that it is really an interstitial beside a vacancy.", "This Li has no valence electron left to give once the defect's charge is −2, so at +2 the further holes are on the host's atoms.", "Only the nearest neighbours are listed, so longer bonds may be left out.", "Every value leaves out spin–orbit coupling, which in r²SCAN narrows the host's gap by 0.05 eV (3%).", "The host was relaxed with its symmetry kept. On a coarser k-mesh that both codes took, VASP's gap with the supercell's PAW files differs from our DFT code's in HSE06 by +0.003 eV (+0.1%), and in DD-RSH-CAM by +0.011 eV (+0.5%).", "DD-RSH-CAM's share of exact exchange comes from the electronic permittivity in r²SCAN, and wasn't made self-consistent. Fitted to the screening in the random-phase approximation on r²SCAN's bands, its inverse range is 1.22 Å⁻¹.", "The search can still miss a lower structure. In 91 settled defects of a random sample, twelve further random starting structures at each charge that they held lowered the least energy at some Fermi level by over 0.1 eV in 11, in r²SCAN's first supercell. The median of those falls was 0.4 eV (17% of the gap), and the largest 1.9 eV. Counting unstable charges too, 27 of 424 states fell by over 0.1 eV. This record's values include no such further random structures.", "To scale any error here, 0.1 eV is 4.4% of this crystal's gap in HSE06. The tests and other runs of ours that the methods' notes cite mostly used earlier builds of the programs."], "on r²SCAN": ["Aligned by the mean electrostatic potential, HSE06's valence-band top lies 0.27 eV below r²SCAN's, and its conduction-band bottom 0.08 eV above r²SCAN's, whose gap is 1.92 eV with the supercell's settings. Unless it is said below, a deep level stays put while those edges move, so its depth changes by that edge's shift.", "With r²SCAN, VASP also relaxed the states that are stable or nearly so in a larger supercell, of 96 atoms whose images lie 13.9 Å apart, and corrected them likewise. That changed their energies by +0.19 eV at +2, +0.11 eV at +1, −0.04 eV at −1, +0.01 eV at −1 with the hole trapped and −0.05 eV at −2. The results include those changes, while the structures and the relaxation that follows a capture are the first cell's. Any other charge takes the change of the nearest one that was repeated without a trapped carrier. Counting from the valence-band top, the first cell alone gave (+2/−1) unsettled at 0.28 eV; (−1/−2) at 0.72 eV.", "The level (0/−1) isn't given: a further hole may well be held like the one before it, but this method can't show how deeply. At the level (−1/−2) the hole is localised on a single P (one with 1 Al, 2 In and 1 Li neighbours). Its energy is taken from the orbital that it empties, in the distorted cell with that orbital filled, since r²SCAN would spread it out, and moves with the valence-band top from r²SCAN to HSE06.", "At a charge of −2, it has 4 P at 2.42 Å, where Al had 4 P at 2.39 Å. At a charge of +2, it has 7 P at 2.58 to 2.82 Å, 2 In at 2.65 to 2.68 Å and 1 Al at 2.65 Å, where Al had 4 P at 2.39 Å, and lies 2.7 Å off the site, and one P atom has moved 2.5 Å towards the defect's site, and two P have formed a bond of 2.27 Å. At a charge of −1 the defect has the localised hole. 46% of its orbital is on one P, with 12% in all on two more P nearby. The first P's bond to Al, of 2.32 Å, lengthens by 0.04 Å, its bond to Li, of 2.42 Å, lengthens by 0.29 Å, and its 2 bonds to In, of 2.49 Å, lengthen by 0.03 Å. The P moves 0.24 Å relative to those neighbours.", "These energies put the crystal 14 meV per atom above its competing phases of other formulas, which is within the functional's error, so it is taken as level with them, which narrows the chemical potentials' range or fixes them.", "The following capture's numbers are only for information, and aren't settled, since the carrier is loosely trapped, and in an earlier test in GaN such a one's emission came out 0.8 eV too low, or 23% of its gap. At a charge of −1 the defect can capture an electron from the conduction-band bottom, which frees 1.61 eV. The atoms then move, by 2.4 amu^½ Å in mass-weighted distance, and give 0.35 eV to phonons, so the emission peaks at 1.26 eV. Of that relaxation, 0.09 eV is the correction for the cell's size, mostly for the ions' polarisation beyond it. The motion and its forces are only those within the cell. By the forces that set off that motion, the phonons' mean energy is 34 meV, and so the Huang–Rhys factor is 10. That makes the band 0.25 eV wide at half its height in the cold, and 0.34 eV at 300 K. The two states' parabolas cross 1.2 eV up, which is the classical barrier to capture without light. Any error in HSE06's gap passes into these energies.", "These further numbers aren't settled. A state at a charge of 0 isn't counted, since this method can't put a further, loosely held hole on the same footing as the trapped first one. If it is counted, then by r²SCAN's own states, at +2, +1, 0, −1 and −2, without the trapped one, (0/−1) lies 0.03 eV inside the valence band, and (+2/−1) lies 0.32 eV above the valence-band top. A carrier in a wide orbital is counted from its band edge there, and moves with it from r²SCAN to HSE06. The energy of so spread a hole depends on the cell. At its one k-point, the perfect crystal's highest filled level lies 0.38 eV below the valence-band top.", "Whether a charge more positive than 0 is stable isn't known, since that turns on an energy that this method can't give.", "These numbers aren't settled, and are only for information. The charges that came out stable are +2, −1 and −2. With the Fermi level at the valence-band top, the formation energy came out at 2.22 eV at a charge of +2, 3.24 eV at +1 and 2.84 eV or less at 0. A bound isn't a run's energy, but that of the next charge with a weakly bound carrier added. Counted from the valence-band top, the runs put the level (+2/−1) at 0.23 eV.", "With the Fermi level less than 0.49 eV below the conduction-band bottom its energy is below zero, so it would form until it had pushed the Fermi level back.", "In GaN, two holes that spread as far over their neighbours as this one still came out about 0.2 eV too deep, or 6% of its gap, in the larger supercell.", "The chemical potentials rest on energies at 0 K in r²SCAN, by our DFT code, of the elements, the host and any competing phases, each relaxed within its symmetry and searched for lower magnetic states in small cells. Those phases were picked from lists of known and predicted crystals by earlier calculations and learned potentials' estimates, so one may have been missed. Unmeasured cells that seem to be only the host with a little of the guest weren't counted.", "The potentials depend on a compound of which our lists have no measured structure. If it isn't really so stable, the defect would usually cost less."], "on HSE06": ["Our DFT code then relaxed the perfect cell and six of the defect's structures in HSE06, on the same lattice. The perfect cell's atoms moved by up to 0.01 Å, which gained 0.00 eV, and the defect's structures were given the same moves beforehand. The valence-band top and the gap of 2.27 eV are HSE06's by our DFT code for the crystal's own cell, whose atoms were relaxed likewise, but on a k-mesh and with its symmetry kept. That hardly changed the gap.", "At each structure's end our DFT code searched for a lower electronic state, with the net spin free. The atoms were held in that search, so it can miss a state that is lower only once they have moved. For the states that count it found none more than 0.03 eV lower.", "With r²SCAN, VASP also relaxed the states that are stable or nearly so in a larger supercell, of 96 atoms whose images lie 13.9 Å apart, and corrected them likewise. That changed their energies by +0.19 eV at +2, +0.11 eV at +1, +0.01 eV at −1 and −0.05 eV at −2. HSE06 wasn't run in that cell, and its energies at those charges are given the same changes. Any other charge takes the change of the nearest one that was repeated without a trapped carrier. Where its own hole is spread and not trapped, that state takes the change of the one without it.", "As the Fermi level rises through the gap, the defect's charge seems to go from +2 to −1, then −2. (+2/−1) isn't settled: at a charge of 0, a further hole may well be held like the one before it, but this method can't show by how much. The charge of +2 may not be stable at all, since the state at a charge of 0 may lie lower. (−1/−2) lies 0.49 eV above the valence-band top and 1.78 eV below the conduction-band bottom.", "Counting from the valence-band top, the study from r²SCAN's energies, in the same gap, has (+2/−1) unsettled at 0.22 eV; (−1/−2) at 0.66 eV. That study's energy at a charge of −1 isn't plain r²SCAN's, whose self-interaction tends to spread a carrier. The trapped hole's energy is taken from its orbital, as calculated in the same structure without that carrier. Not all of that study's levels are settled.", "At a charge of −2, it has 4 P at 2.42 Å, where Al had 4 P at 2.39 Å. At a charge of −1, with one unpaired electron and 48% of the atoms' spin on one P, it has 4 P at 2.40 to 2.64 Å, where Al had 4 P at 2.39 Å. At a charge of +2, it has 7 P at 2.58 to 2.81 Å, 1 Al at 2.65 Å and 2 In at 2.66 to 2.68 Å, where Al had 4 P at 2.39 Å, and lies 2.7 Å off the site, and one P atom has moved 2.5 Å towards the defect's site, and two P have formed a bond of 2.26 Å.", "The defect's own relaxation in HSE06 gained 0.01 eV at +2, 0.06 eV at +1, 0.05 eV at −1 and 0.00 eV at −2. With self-interaction taken out, the study in r²SCAN traps a hole 0.66 eV from the valence-band top, at a charge of −1. Methods can differ by half an eV or more on such a carrier, even on one structure.", "At a charge of −1 the defect can capture an electron from the conduction-band bottom, which frees 1.78 eV. The atoms then move, by 2.4 amu^½ Å in mass-weighted distance, and give 0.29 eV to phonons, so the emission peaks at 1.48 eV. Of that relaxation, 0.05 eV is the correction for the cell's size, mostly for the ions' polarisation beyond it. The motion and its forces are only those within the cell. By the forces that set off that motion, the phonons' mean energy is 34 meV, and so the Huang–Rhys factor is 8.6. That makes the band 0.23 eV wide at half its height in the cold, and 0.31 eV at 300 K. The two states' parabolas cross 1.9 eV up, which is the classical barrier to capture without light. Any error in HSE06's gap passes into these energies. Stiff modes rule the phonons' mean energy, so the Huang–Rhys factor is a lower bound. This hybrid's light, as it's calculated here, wasn't checked against measurement.", "These further numbers aren't settled. A state at a charge of 0 isn't counted, since a carrier is held only weakly or loosely, and a distortion that wasn't calculated might trap it. If it is counted, then by HSE06's own states, at +2, +1, 0, −1 and −2, the metastable (0/−1) lies 0.16 eV above the valence-band top, (+2/−1) lies 0.29 eV above the valence-band top and the uncounted state at a charge of 0 misses being stable by 0.14 eV.", "The search can miss holes that are trapped on separate anions, and the hybrid was given a further start for them only where its notes say so, on one choice of atoms. So a state with several holes may lie lower than any here, by some tenths of an eV or more, which would move or add levels on the valence band's side."], "on DD-RSH-CAM": ["Our DFT code then relaxed the perfect cell and six of the defect's structures in DD-RSH-CAM, on the same lattice. The perfect cell's atoms hardly moved. The valence-band top and the gap of 2.38 eV are DD-RSH-CAM's by our DFT code for the crystal's own cell, whose atoms were relaxed likewise, but on a k-mesh and with its symmetry kept. That hardly changed the gap. DD-RSH-CAM's share of exact exchange falls from 100% at short range to 12% at long range, which is the inverse of the crystal's electronic permittivity, and is half way between at 0.4 Å.", "At each structure's end our DFT code searched for a lower electronic state, with the net spin free. The atoms were held in that search, so it can miss a state that is lower only once they have moved. For the states that count it found none more than 0.03 eV lower.", "With r²SCAN, VASP also relaxed the states that are stable or nearly so in a larger supercell, of 96 atoms whose images lie 13.9 Å apart, and corrected them likewise. That changed their energies by +0.19 eV at +2, +0.11 eV at +1, +0.01 eV at −1 and −0.05 eV at −2. DD-RSH-CAM wasn't run in that cell, and its energies at those charges are given the same changes. Any other charge takes the change of the nearest one that was repeated without a trapped carrier. Where its own hole is spread and not trapped, that state takes the change of the one without it.", "As the Fermi level rises through the gap, the defect's charge seems to go from +2 to −1, then −2. (+2/−1) isn't settled: at a charge of 0, a further hole may well be held like the one before it, but this method can't show by how much. Whatever that state's energy, the charges +1 and −1 cross 0.04 eV above the valence-band top and 2.33 eV below the conduction-band bottom, so the acceptor level is at least that deep. The charge of +2 may not be stable at all, since the state at a charge of 0 may lie lower. (−1/−2) lies 0.58 eV above the valence-band top and 1.79 eV below the conduction-band bottom.", "Counting from the valence-band top, the study from r²SCAN's energies, in HSE06's gap of 2.3 eV, has (+2/−1) unsettled at 0.22 eV; (−1/−2) at 0.66 eV. That puts (−1/−2) 1.61 eV below HSE06's conduction-band bottom. That study's energy at a charge of −1 isn't plain r²SCAN's, whose self-interaction tends to spread a carrier. The trapped hole's energy is taken from its orbital, as calculated in the same structure without that carrier. Not all of that study's levels are settled.", "At a charge of −2, it has 4 P at 2.42 Å, where Al had 4 P at 2.39 Å. At a charge of −1, with one unpaired electron and 47% of the atoms' spin on one P, it has 4 P at 2.39 to 2.63 Å, where Al had 4 P at 2.39 Å. At a charge of +2, it has 7 P at 2.59 to 2.80 Å, 1 Al at 2.65 Å and 2 In at 2.66 to 2.69 Å, where Al had 4 P at 2.39 Å, and lies 2.6 Å off the site, and one P atom has moved 2.5 Å towards the defect's site, and two P have formed a bond of 2.26 Å.", "The defect's own relaxation in DD-RSH-CAM gained 0.01 eV at +2, 0.02 eV at +1, 0.04 eV at −1 and 0.00 eV at −2. With self-interaction taken out, the study in r²SCAN traps a hole 0.66 eV from the valence-band top, at a charge of −1. Methods can differ by half an eV or more on such a carrier, even on one structure.", "At a charge of −1 the defect can capture an electron from the conduction-band bottom, which frees 1.79 eV. The atoms then move, by 2.4 amu^½ Å in mass-weighted distance, and give 0.30 eV to phonons, so the emission peaks at 1.50 eV. Of that relaxation, 0.05 eV is the correction for the cell's size, mostly for the ions' polarisation beyond it. The motion and its forces are only those within the cell. By the forces that set off that motion, the phonons' mean energy is 34 meV, and so the Huang–Rhys factor is 8.6. That makes the band 0.24 eV wide at half its height in the cold, and 0.31 eV at 300 K. The two states' parabolas cross 1.9 eV up, which is the classical barrier to capture without light. Any error in DD-RSH-CAM's gap passes into these energies. Stiff modes rule the phonons' mean energy, so the Huang–Rhys factor is a lower bound. This hybrid's light, as it's calculated here, wasn't checked against measurement.", "These further numbers aren't settled. A state at a charge of 0 isn't counted, since a carrier is held only weakly or loosely, and a distortion that wasn't calculated might trap it. If it is counted, then by DD-RSH-CAM's own states, at +2, +1, 0, −1 and −2, the metastable (0/−1) lies 0.25 eV above the valence-band top, (+2/−1) lies 0.40 eV above the valence-band top and the uncounted state at a charge of 0 misses being stable by 0.15 eV.", "The search can miss holes that are trapped on separate anions, and the hybrid was given a further start for them only where its notes say so, on one choice of atoms. So a state with several holes may lie lower than any here, by some tenths of an eV or more, which would move or add levels on the valence band's side."]}, "run_times": ["HSE06 single point, with a search for lower states, in our DFT code, 2 runs (48 atoms): 75 to 85 s each on 8 vCPUs (AMD EPYC, Intel Xeon).", "HSE06 relaxation, with a search for lower states, in our DFT code, 7 runs (48 atoms): 55 to 551 s each on 8 vCPUs (AMD EPYC, Intel Xeon).", "HSE06 band edges of the host in our DFT code (4 atoms): 3 s on 16 vCPUs (AMD EPYC).", "HSE06 relaxation of the host's own cell in our DFT code (4 atoms): 10 s on 8 vCPUs (Intel Xeon).", "HSE06 band edges of the host in our DFT code (4 atoms): 5 s on 8 vCPUs (AMD EPYC).", "DD-RSH-CAM single point, with a search for lower states, in our DFT code, 2 runs (48 atoms): 59 to 146 s each on 8 vCPUs (AMD EPYC, Intel Xeon).", "DD-RSH-CAM relaxation, with a search for lower states, in our DFT code, 7 runs (48 atoms): 100 to 534 s each on 8 vCPUs (AMD EPYC, Intel Xeon).", "DD-RSH-CAM band edges of the host in our DFT code (4 atoms): 5 s on 16 vCPUs (AMD EPYC).", "DD-RSH-CAM relaxation of the host's own cell in our DFT code (4 atoms): 28 s on 8 vCPUs (Intel Xeon).", "DD-RSH-CAM band edges of the host in our DFT code (4 atoms): 12 s on 8 vCPUs (Intel Xeon).", "HSE06 single point of a reference in our DFT code, 2 runs (1 atoms): 7 to 11 s each on 8 vCPUs (AMD EPYC).", "r²SCAN single point, with a search for lower states, in our DFT code, 4 runs (48 atoms): 29 to 68 s each on 8 vCPUs (Intel Xeon).", "r²SCAN single point of a reference in our DFT code, 2 runs (1 atoms): 4 to 7 s each on 8 vCPUs (AMD EPYC, Intel Xeon)."]}